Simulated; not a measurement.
{"step": "HCOOH* → CHOH* + O*", "covered_by": "acac*, 3 in the cell, or 1.8 a nm²", "abbreviations": {"acac": "acetylacetonate, C5H7O2"}, "face": "Mo(321)", "about": "Part of a network of reactions for the thermal atomic layer deposition of Mo on itself. The slab was cut from the crystal at rev-vdW-DF2's lattice (a = 3.149 Å), and is 8.2 Å thick, with its lowest 45% of atoms held. It has narrow (110) terraces, between close-packed steps. In rev-vdW-DF2's tests of this slab with Cl, CO and an adatom, a finer k-mesh than the energies' moved an energy of adsorption by up to 0.02 eV (0.9%), a wider cell (where the site was the same) by 0.010 eV (0.5%), and more held layers by 0.007 eV (0.4%), where the percentages are of those energies' mean size.", "method": "Plane-wave PAW DFT in our DFT code. rev-vdW-DF2 made the structures and vibrations, from starts that learned potentials proposed, and r²SCAN+rVV10, optB88-vdW and RPBE are single points on those structures. optB88-vdW is close kin to rev-vdW-DF2, so their agreement shows little. RPBE has no dispersion, so it binds large fragments too weakly, to the slab and to each other. A star marks what is adsorbed. Energies are electronic, with no zero-point energy unless they say so. PET-MAD ran with D3 dispersion. The slab is Mo99, with its lowest 45 atoms held, in a cell of 1.67 nm² by 27.5 Å, with a dipole correction. Its k-mesh is 2×2 shifted for structures and 2×2 shifted for energies, which are extrapolated from a Gaussian smearing of 0.2 eV. Each energy had a search for lower electronic states. rev-vdW-DF2's also tested for a magnet, and the other methods have spin only where it found one. In a bond or a structure the slab's atoms are marked (s) and the layer's (l), and z is from the slab's highest atom under the layer alone. Atoms count as bonded within 1.22 times the sum of their covalent radii plus 0.1 Å, and hollows of different stacking aren't told apart. Wavenumbers are with the slab held still, so by the reduced mass the stretch of a bond to one of its atoms is too low, by up to about half where that atom is much the lighter. The layer is held still too, so the stretch of a heavy atom's bond to one of its light atoms can be several times too low. The layer's copies are spectators, and whatever the equation names is added to them. Every structure has that same count, which stay whole on the slab but are arranged anew, and its energy is taken against the layer alone, as its own search arranged it, which needn't be the lowest way. What is added can squeeze the spectators into the rest of a small cell, which can cost more than on a wide face at this coverage. Only a metal atom that is added, bare or in a complex, may bond to spectators, and not if one of its ligands is their like. Any other bond to one counts as another species, and so as another step. Whether such a layer would form, or last at a process's temperature, isn't tested here. Each reactant and product is at its lowest found, in a cell of its own with the whole layer.", "the_layer_alone_in_rev-vdW-DF2": {"copies_by_their_bonds": {"C to 1 Mo; C to 2 Mo (×2); O to 2 Mo (×2)": 2, "O to 2 Mo (×2)": 1}}, "search": "The learned potential PET-MAD began 18 scans and 40 guesses with the bonds half made, tried tops in 64 further arrangements of the spectators, and refined the lowest. DFT tried 3 of its lowest paths, and a lower one may exist. Moves between sites, of the spectators too, are taken to be faster than the step.", "known_errors": ["Against 15 barriers of small molecules on Ru, Rh, Ir and NiAl, derived from measurements (three are those of functionals that match molecular beams, one of them RPBE), the mean absolute error was 0.41 eV (46% of the mean size) in rev-vdW-DF2, 0.50 (55%) in r²SCAN+rVV10, 0.35 (39%) in optB88-vdW and 0.16 (18%) in RPBE. On average rev-vdW-DF2 put the 7 from the gas 0.56 eV (77%) too low, the 5 splittings on the surface 0.29 eV (31%) too low and the 3 recombinations 0.28 eV (22%) too high. In rev-vdW-DF2, 29 differences between them of over 0.2 eV (0.87 on average) were 58% off, and 86% had the right sign. So rev-vdW-DF2 missed our pass mark (0.2 eV and 25%, with differences under 50% off and 85% right in sign). RPBE met it. Trends between faces are barely tested. No measured case had a halogen, a precursor or a large ligand, or was on Mo or a silicide.", "That check is of clean faces. Among spectators only two values were checked, water's binding among O on Ru and CO's barrier to burning among O on Rh (with 0.44 of a layer, against the measured 0.5), and the mean absolute error was 0.18 eV (20% of the mean size) in rev-vdW-DF2, 0.33 (37%) in r²SCAN+rVV10, 0.18 (21%) in optB88-vdW and 0.27 (30%) in RPBE. These are too few for a pass.", "A lower arrangement may exist. A fragment that is no step's reactant has seldom had such a start.", "Of 161 random states and tops on covered faces, a search twice as long from another seed found one lower by over 0.1 eV for 29 (18%), by 1.12 eV at most, and only a higher one for 25. It found one for 1 of the 2 that had none.", "In 14 random cases with no spin in the narrower cells, VASP's r²SCAN+rVV10 gave the saddles' heights over their two ends within 0.008 eV of this program's on average (1.0% of their mean size), and 0.04 eV at worst."], "outcome": "The top is a saddle that was converged on DFT's forces, with a negative curvature along its mode. DFT relaxations from its two sides gave the structures before and after it. Those could stop at 0.05 eV/Å, so either may be a shelf and no true minimum.", "top_above_the_reactants_eV": {"covered": {"rev-vdW-DF2": 0.58, "r²SCAN+rVV10": 0.68, "optB88-vdW": 0.66, "RPBE": 1.01, "range": "0.43 eV, 59% of their mean size (0.10 eV without RPBE)"}, "clean": {"rev-vdW-DF2": 0.4, "r²SCAN+rVV10": 0.44, "optB88-vdW": 0.39, "RPBE": 0.89}}, "top_above_the_free_molecule_eV": {"covered": {"rev-vdW-DF2": -1.17, "r²SCAN+rVV10": -1.4, "optB88-vdW": -1.12, "RPBE": 0.12, "range": "1.52 eV, 160% of their mean size (0.28 eV without RPBE)", "signs": "differ, but only by RPBE's"}, "clean": {"rev-vdW-DF2": -1.36, "r²SCAN+rVV10": -1.6, "optB88-vdW": -1.37, "RPBE": -0.18}}, "top_above_the_products_eV": {"covered": {"rev-vdW-DF2": 1.71, "r²SCAN+rVV10": 1.85, "optB88-vdW": 1.83, "RPBE": 2.02, "range": "0.31 eV, 17% of their mean size (0.14 eV without RPBE)"}, "clean": {"rev-vdW-DF2": 1.51, "r²SCAN+rVV10": 1.57, "optB88-vdW": 1.49, "RPBE": 1.65}}, "reaction_energy_eV": {"covered": {"rev-vdW-DF2": -1.13, "r²SCAN+rVV10": -1.18, "optB88-vdW": -1.16, "RPBE": -1.01, "range": "0.17 eV, 15% of their mean size (0.05 eV without RPBE)", "signs": "agree"}, "clean": {"rev-vdW-DF2": -1.11, "r²SCAN+rVV10": -1.12, "optB88-vdW": -1.1, "RPBE": -0.76}}, "rise_of_the_top_from_the_clean_face_eV": {"rev-vdW-DF2": 0.19, "r²SCAN+rVV10": 0.21, "optB88-vdW": 0.25, "RPBE": 0.3, "range": "0.11 eV, 46% of their mean size (0.06 eV without RPBE)", "signs": "agree"}, "rates": {"about": "By transition-state theory, at kT/h over the highest in free energy of the top and the two sides, with no tunnelling, diffusion or count of equivalent paths. Where two fragments meet, a constant is per site, and is to be multiplied by both coverages. The adsorbate's atoms vibrate harmonically on a rigid slab, with imaginary modes and those under 50 cm⁻¹ raised to that, which understates the entropy of what is loosely bound. They leave out the layer's own vibrations and the entropy of its arrangements.", "°C": [200, 300, 400], "forward": {"rev-vdW-DF2_zero_point_change_to_the_top_eV": -0.12, "rev-vdW-DF2_prefactor_over_the_top_at_300_°C_per_s": "3.9e+12", "log10_rate_constant_per_s": {"rev-vdW-DF2": [7.6, 8.5, 9.1], "r²SCAN+rVV10": [6.6, 7.7, 8.5], "optB88-vdW": [6.7, 7.8, 8.5], "RPBE": [3.1, 4.8, 6.0], "range": [4.5, 3.7, 3.1], "range_without_RPBE": [1.0, 0.8, 0.6]}}, "backward": {"rev-vdW-DF2_zero_point_change_to_the_top_eV": -0.06, "rev-vdW-DF2_prefactor_over_the_top_at_300_°C_per_s": "4.6e+12", "log10_rate_constant_per_s": {"rev-vdW-DF2": [-5.0, -1.9, 0.3], "r²SCAN+rVV10": [-6.5, -3.1, -0.7], "optB88-vdW": [-6.2, -2.9, -0.5], "RPBE": [-8.2, -4.6, -2.0], "range": [3.2, 2.7, 2.3], "range_without_RPBE": [1.5, 1.2, 1.0]}}, "from_the_gas": {"about": "Of an ideal gas that is trapped at every collision, and then either leaves or takes this step, on 15 sites a nm². It assumes a free way to where the path begins, which may be a ready hole in the layer, so the real chance may be orders of magnitude lower.", "collisions_per_site_and_s_at_10_Pa": [12000.0, 11000.0, 10000.0], "log10_chance_per_collision_if_the_way_in_is_free": {"rev-vdW-DF2": [0.0, 0.0, 0.0], "r²SCAN+rVV10": [0.0, 0.0, 0.0], "optB88-vdW": [0.0, 0.0, 0.0], "RPBE": [-5.1, -4.9, -4.8], "range": [5.1, 4.9, 4.8], "range_without_RPBE": [0.0, 0.0, 0.0]}}}, "in_rev-vdW-DF2": {"apart": {"HCOOH*": "O to 1 Mo (×2); C to 2 Mo", "CHOH*": "C to 2 Mo; O to 1 Mo", "O*": "O to 2 Mo"}, "along_the_path": {"before": {"eV_against_the_top_on_the_structures_mesh": -0.27, "parting_O1–C2_Å": 1.42, "bonded": "O to 3 Mo; C to 3 Mo; O to 1 Mo"}, "top": {"eV_against_the_top_on_the_structures_mesh": 0.0, "parting_O1–C2_Å": 1.76, "bonded": "O to 3 Mo; C to 3 Mo; O to 1 Mo"}, "after": {"eV_against_the_top_on_the_structures_mesh": -0.85, "parting_O1–C2_Å": 2.52, "bonded": "O to 3 Mo; C to 3 Mo; H to 1 Mo; O to 1 Mo"}}, "at_the_top": {"bonds_to_the_slab_Å": {"O1–Mo(s)": [2.06, 2.1, 2.26], "C2–Mo(s)": [2.3, 2.36, 2.43], "O4–Mo(s)": [2.31]}, "own_bonds_Å": {"O1–C2": 1.76, "C2–H3": 1.11, "C2–O4": 1.41, "O4–H5": 1.01}, "bader_charge_e": -1.3, "bader_charges_e": {"O1": -0.99, "C2": 0.19, "H3": 0.07, "O4": -1.07, "H5": 0.51}, "work_function_eV": {"the_layer_alone": 3.55, "with_it": 3.53}, "wavenumbers_cm-1": "534i 155 196 217 262 290 358 487 542 885 948 1093 1232 2801 2844", "to_the_nearest_spectators_Å": ["O4–C(l) 3.11", "O1–O(l) 3.39", "C2–O(l) 4.19"], "structure_Å": "O1 0.00 0.00 0.59; C2 -0.86 1.53 0.49; H3 -1.68 1.29 1.21; O4 0.07 2.36 1.16; H5 0.99 2.08 0.85; Mo(s) -0.53 0.44 -1.57; Mo(s) -0.45 -1.87 -0.14; Mo(s) 1.98 -0.24 -0.08; Mo(s) -2.63 2.08 -0.88; Mo(s) -0.24 3.45 -0.86; C(l) 1.45 4.76 2.58; O(l) 3.25 0.06 1.54; O(l) -3.43 4.67 1.53"}}, "notes": ["Some of the clean face's values are from a cell of another width."], "doubts": ["The barrier to getting through the layer from the gas has no estimate here, and may be what limits this step."], "run_times": ["a search for a fragment's layers with the learned potential PET-MAD (225 atoms): 10,186 s on 16 vCPUs (AMD EPYC).", "anneals by molecular dynamics, and relaxations with a learned potential, and not DFT (141 atoms): 88 s on one shared H100.", "relaxations with a learned potential, and not DFT (141 atoms): 3 s on one shared H100.", "rev-vdW-DF2 relaxation of a slab in our DFT code, 4 runs (141 atoms): 270 to 984 s each on 16 vCPUs (AMD EPYC).", "rev-vdW-DF2 single point on a slab in our DFT code, with a search for lower electronic states, 4 runs (141 to 146 atoms): 96 to 1,261 s each on 16 vCPUs (AMD EPYC, Intel Xeon).", "a search for a fragment's poses with the learned potential PET-MAD (104 atoms): 499 s on 16 vCPUs (Intel Xeon).", "a search for a step's saddles with the learned potential PET-MAD, 2 runs (104 to 146 atoms): 626 to 1,718 s each on 16 vCPUs (AMD EPYC, Intel Xeon).", "a search for a fragment's poses among spectators with the learned potential PET-MAD (146 atoms): 525 s on 16 vCPUs (AMD EPYC).", "rev-vdW-DF2 search for a saddle and its ends in our DFT code, with the learned potential PET-MAD choosing the steps (146 atoms): 1,910 s on 16 vCPUs (AMD EPYC).", "r²SCAN+rVV10 single point on a slab in our DFT code, with a search for lower electronic states, 2 runs (141 to 146 atoms): 347 to 639 s each on 16 vCPUs (AMD EPYC, Intel Xeon).", "optB88-vdW single point on a slab in our DFT code, with a search for lower electronic states, 2 runs (141 to 146 atoms): 179 to 267 s each on 16 vCPUs (AMD EPYC, Intel Xeon).", "RPBE single point on a slab in our DFT code, with a search for lower electronic states, 2 runs (141 to 146 atoms): 74 to 178 s each on 16 vCPUs (AMD EPYC, Intel Xeon).", "rev-vdW-DF2 force constants of an adsorbate by finite differences in our DFT code (146 atoms): 1,619 s on 16 vCPUs (Intel Xeon)."]}